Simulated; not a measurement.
{"formula": "YZnAsO", "space_group": "P4/nmm", "property": "point defect", "of": {"defect": "Zr on Y's site"}, "method": {"name": "r²SCAN supercell at one k-point, searched from several starting structures in PBEsol, corrected for its size, and set against HSE06's band edges", "program": "VASP 6.6.1, with our DFT code for the band edges and the permittivity, and pydefect 0.10.1 for the correction", "known_error": "Twenty donors' levels were 0.15 eV from measured ones on average, but the seven deeper than 0.1 eV were 0.4 off and the worst 1.4; formation energies were 0.5 eV off for Schottky and Frenkel pairs, nearly all in halides, and a like calculation of neutral oxygen vacancies was 0.8 eV off."}, "notes": ["Charges from +1 to −1 were calculated, in a supercell of 64 atoms whose images lie 11.1 Å apart. There, at one mean-value k-point, away from Γ, VASP relaxed eight defect structures with PBEsol, and then, with r²SCAN, the best at each charge that the defect held. A relaxation stops, often at its first step in the second functional, once it is predicted to gain under 4 meV more in the first or 8 meV in the second, and that gain is counted. One that runs out of steps may have up to 50 meV left. The size correction (after Kumagai and Oba) uses a static permittivity of 18 to 29 by axis.", "Aligned by the mean electrostatic potential, HSE06's valence-band top lies 0.22 eV below r²SCAN's, and its conduction-band bottom 0.03 eV below r²SCAN's, whose gap is 1.60 eV with the supercell's settings. Unless it is said below, a deep level stays put while those edges move, so its depth changes by that edge's shift.", "O₂ is taken as no richer than at 1000 K and 1 bar, and all else is at 0 K.", "Only the nearest neighbours are listed, so longer bonds may be left out.", "The remaining notes are on the crystal's structure and ground state.", "The gap in r²SCAN is typically 20 to 30% too narrow, by our tests."], "caution": "Some of these results are doubtful; see the notes after them.", "structure": {"origin_choice": 2, "cell": {"a": 3.938, "c": 8.88}, "sites": [["Y", "2c", 0.25, 0.25, 0.3783], ["Zn", "2a", 0.75, 0.25, 0], ["As", "2c", 0.25, 0.25, 0.8197], ["O", "2b", 0.75, 0.25, 0.5]], "relaxed_in": "r²SCAN", "starting_structure": "a calculated one from the Materials Project"}, "values": {"host_band_gap_eV": 1.79, "stable_charges": [1, 0], "further_charges_may_be_stable": true, "transition_levels": [{"charges": "+1/0", "above_valence_band_eV": 1.14, "below_conduction_band_eV": 0.66}], "formation_energy_with_fermi_level_at_valence_band_top_eV": {"+1": 0.02, "0": 1.15}, "formation_energy_with_fermi_level_in_mid_gap_eV": 0.91, "growth_for_these_energies": {"favours_the_defect": "most", "chemical_potentials_from_elements_at_0_K_eV": {"Zr": -2.25, "Y": -3.07}, "in_equilibrium_with": ["elemental Zn", "solid YZn₃As₃ (structure by analogy)", "solid YAs from the Materials Project", "solid Y₂Zr₄O₁₁ from our own calculations"]}, "unpaired_electrons": {"+1": 0, "0": 1}, "capture_of_a_carrier": {"charge_before": 0, "captures": "hole", "zero_phonon_line_eV": 1.14, "relaxation_energy_eV": 0.3, "mean_phonon_energy_meV": 59, "huang_rhys_factor": 5.0, "classical_barrier_to_nonradiative_capture_eV": 0.59, "emission_peak_if_radiative_eV": 0.84, "emission_width_at_300_K_eV": 0.35}}, "ground_state": {"method": "r²SCAN", "program": "our DFT code", "energy_above_hull_meV_per_atom": 0, "magnetic_order": "none"}, "notes_on_the_results": {"notes": ["At the level (+1/0) the electron is localised on a single Zr (one with 4 As and 4 O neighbours), though it is at the point of spreading. Its energy is taken from the orbital that it fills, in the distorted cell with that orbital empty, since r²SCAN would spread it out, and moves with the conduction-band bottom from r²SCAN to HSE06. It isn't known whether the defect can turn negative, since no starting structure put a second electron into the first one's distortion.", "At a charge of +1, it has 4 O at 2.08 Å, where Y had 4 O at 2.25 Å. At a charge of 0 the defect has the localised electron. 66% of its orbital is on one Zr. The Zr's 4 bonds to O, of 2.08 Å, lengthen by 0.04 Å, and its 4 bonds to As, of 3.35 Å, lengthen by 0.06 Å.", "At a charge of 0 the defect can capture a hole from the valence-band top, which frees 1.14 eV. The atoms then move, by 1.7 amu^½ Å in mass-weighted distance, and give 0.30 eV to phonons, so the emission peaks at 0.84 eV. Of that relaxation, 0.13 eV is the correction for the cell's size, mostly for the ions' polarisation beyond it. The motion and its forces are only those within the cell. By the forces that set off that motion, the phonons' mean energy is 59 meV, and so the Huang–Rhys factor is 5.0. That makes the band 0.31 eV wide at half its height in the cold, and 0.35 eV at 300 K. The two states' parabolas cross 0.59 eV up, which is the classical barrier to capture without light. Any error in HSE06's gap passes into these energies. Stiff modes rule the phonons' mean energy, so the Huang–Rhys factor is a lower bound. This isn't the light of a transition within Zr's own d or f shells, which wasn't calculated. In our tests in GaN, this method's emission peaks were 0.15 to 0.9 eV too low.", "Where Zr has a partly filled d or f shell, its levels are less sure, since r²SCAN misplaces such a shell. At a charge of −1 the extra electrons spread widely from each of the search's usual starting structures that settled in PBEsol, whose conduction band lies too low. So three distorted starting structures were relaxed again at a k-point where that band lies 0.26 eV higher. None gave a settled structure with those electrons localised in the gap. A DX centre isn't ruled out."]}, "run_times": {"this_property": ["Our DFT code, r²SCAN single point (8 atoms, 64 k-points): 6 s on 4 vCPUs (AMD EPYC).", "Our DFT code, HSE06 single point with band energies (8 atoms, 64 k-points, bands at 1 k-point): 26 s on 16 vCPUs (AMD EPYC).", "Our DFT code, r²SCAN single point with band energies (8 atoms, 128 k-points, bands at 4 k-points): 5 s on 4 vCPUs (AMD EPYC).", "Our DFT code, r²SCAN DFPT Γ-point phonons, permittivity and Born charges with their ground state (8 atoms, 100 k-points, 500-point k-mesh for the density and further k-points of its own for the field's response): 59 s on 16 vCPUs (AMD EPYC).", "pydefect, finite-size charge corrections, 10 runs: 2 to 4 s each on 4 vCPUs (Intel Xeon), summing to 26 s.", "Its runs, timed or not, include those on the perfect crystal, and any on an element, but not those behind its hull of competing phases."]}}